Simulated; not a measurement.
{"formula": "Ca5RhPd4", "space_group": "P4/mmm", "property": "orbital make-up of the electronic states", "method": {"name": "r²SCAN, with Löwdin's projections of the states", "program": "our DFT code", "known_error": "In our tests on 61 crystals, our DFT code and VASP agreed within 0.05 eV on a centre and 1 point on a share nine times in ten, but another choice of orbitals often changes a share by 10 to 60% of itself, and typically moves a centre by 0.1 eV, or by 0.3 for an early metal's d and 0.7 for a metal's p."}, "notes": ["Our DFT code projects the states on free atoms' orbitals, made orthogonal by Löwdin's method, and our own script averages over energy, so counts and shares are approximate.", "A shell's centre is the mean energy of the middle 80% of its filled states, over all its element's atoms, and its marks are the means around their 10% and 90% points. Its count includes its share of the bonds, so a formally empty shell has one too.", "Energies are from the Fermi level, and states are counted down to −12 eV. A shell may have gaps between its marks, so its centre is a mean and needn't be a level. Weight in a distant band can pull a mark far out, and the centre too.", "Densities of states are of both spins, and are converged to about 5%, except beside narrow peaks and in dips. Those at the Fermi level are averaged over about 0.1 eV, so beside a steep edge they take in its tail.", "The rest of the states lies in shells that aren't named, such as most elements' outer s, or in no orbital, as between the atoms. Most metals' empty p shells aren't projected on, so their neighbours' counts and shares take in part of that weight.", "The empty d shell of Ca is projected on for the shares, and not for the counts.", "The d shell of Ca is wide enough to take in part of the neighbours' states, so its weight at the Fermi level can be too high."], "structure": {"cell": {"a": 3.522, "c": 16.951}, "sites": [["Ca", "1a", 0, 0, 0], ["Ca", "2g", 0, 0, 0.2025], ["Ca", "2g", 0, 0, 0.4043], ["Rh", "1d", 0.5, 0.5, 0.5], ["Pd", "2h", 0.5, 0.5, 0.1013], ["Pd", "2h", 0.5, 0.5, 0.3025]], "relaxed_in": "r²SCAN", "starting_structure": "a calculated one from the Alexandria database"}, "values": {"filled_shells": {"Rh 4d": {"electrons_per_atom": 8.9, "centre_eV": -1.52, "lower_mark_eV": -2.4, "upper_mark_eV": -0.9}, "Pd 4d": {"electrons_per_atom": 9.7, "centre_eV": -2.73, "lower_mark_eV": -3.3, "upper_mark_eV": -2.0}}, "states_at_the_fermi_level_per_eV_per_atom": 0.34, "mean_states_per_eV_per_atom_in_ranges_from_the_fermi_level": {"−1.5 to 0 eV": 0.67, "−0.3 to 0 eV": 0.35, "0 to 0.3 eV": 0.36, "0 to 1.5 eV": 0.43}, "shares_at_the_fermi_level_percent": {"Ca 3d": 36, "Pd 4d": 14, "Rh 4d": 12, "the rest": 38}, "states_at_the_fermi_level_per_eV_per_atom_of_its_element": {"Ca 3d": 0.24, "Rh 4d": 0.42, "Pd 4d": 0.12}}, "ground_state": {"method": "r²SCAN", "program": "our DFT code", "energy_above_hull_meV_per_atom": 40, "magnetic_order": "none"}, "notes_on_the_results": {"notes": ["Within 1.5 eV of the Fermi level the density of states, per eV and atom and averaged over about 0.1 eV, is highest (1.34) at −1.20 eV. Within 1.5 eV of the Fermi level it is lowest (0.29) at +0.45 eV."]}, "run_times": {"this_property": ["Our DFT code, r²SCAN single point with density of states, 2 runs (10 atoms, 300 k-points, 1,444-point k-mesh for the density of states): 19 to 20 s each on 16 vCPUs (AMD EPYC).", "Of these, the runs added for the analysis of the shells (methods run: r²SCAN) used 5.1 vCPU-minutes.", "Of these, the runs added for the analysis of the Fermi level (methods run: r²SCAN) used 5.3 vCPU-minutes.", "A calculation may also rest on runs that weren't added for it."]}}